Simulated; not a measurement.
{"title": "The binding of B–F pairs in Mo", "host": {"structure": "body-centred cubic", "space_group": "Im-3m (229)", "sites_in_the_supercell": 108, "its_shortest_side_Å": 13.4}, "method": "Plane-wave PAW DFT in VASP 6.6.1, at 0 K and with no zero-point energy, in one periodic supercell of the ideal crystal. The learned potential PET-MAD proposed starts, and r²SCAN relaxed them. PBEsol and RPBE are single points on those structures, scaled to each one's own volume, and might themselves prefer others. All three share r²SCAN's corrections for a denser k-mesh and for elastic images. Relaxations were at a fixed lattice, at 420 eV on a 2×2×2 Γ-centred mesh. The pairs' began shaken, and any symmetry that they nearly ended with was then made exact. The guests' values are from final single points at 500 eV, on a 3×3×3 Γ-centred mesh, with Gaussian smearing of 0.2 eV extrapolated to none. The denser mesh is 5×5×5 Γ-centred, with r²SCAN's density held, so VASP warns of its stress and forces, which aren't used. The potential relaxed 57 placings of the pair, and r²SCAN 3 of those: the nearest few, and the potential's lowest. So a lower form, or a bound one further apart, can have been missed. Sites are compared without the correction for images, with a replaced atom going to the bulk. No run with a guest had spin.", "definitions": "A binding energy is the total energy of the two lone guests' cells, less that of the pair's cell and the perfect one, so it's positive where they attract. It's corrected for each cell's elastic energy with its periodic images, by point dipoles in an anisotropic continuum, from r²SCAN's stresses and stiffness in all three methods. Each guest is on the site that r²SCAN found lowest for it alone, of those listed as tried, and may shift in a pair. Only the lowest place of each sort is given, and another, such as a second kind of void, can lie within 0.03 eV. The host lacks only the atoms that the guests replace. No further vacancy, antisite or third guest takes part, and nothing precipitates, though any of those may lie far lower. Spins are collinear, with no spin–orbit coupling. A relaxation volume is that by which the free crystal would swell, and a moment is that in the atom's own sphere. A guest's neighbours are the host's atoms up to 0.35 Å beyond its nearest. A lone guest's offset of under 0.1 Å from its site may only be left from a shaken start.", "lab_check": "Pairs of a substitutional and an interstitial guest missed our mark against measurements. For O with Ti, V and Ta in Nb, r²SCAN binds too weakly by 0.19, 0.14 and 0.24 eV (27, 25 and 80%), so its mean error is 37% of their mean binding, where the mark was 30%. The signs and the order are right. Those measurements (Lauf and Altstetter, Acta Metall. 27, 1979) rest on a model of trapping in alloys of a few per cent. No other host, and no interstitial but O, was checked.", "known_errors": "The cell's size is probably the largest error. Going from 108 to 256 atoms moved r²SCAN's binding energy of the closest pair by 0.004 eV (2%) for Al–Al in Cu and 0.005 (10%) for Cu–Cu in Al, but by 0.08 (48%) for Ti–O in Al, whose greatest fell by 0.06 (60%). So one of under about 0.1 eV may be the cell's, even where the methods agree. Relaxing at the coarser settings can leave 0.02 eV, which is 20% of a weak binding of 0.1 eV. In five cases, denser meshes moved r²SCAN's by up to 0.024 eV (at most 14% of a case's largest), and the other two methods', with the shared correction, by up to 0.04 (at most 42%). In two, a higher cutoff with harder datasets moved them by up to 0.008 eV (5%). Those tests moved a lone guest's relaxation volume by up to 1.3 Å³ (20%). A harder search with the same potential, from another seed, found no lower pair in 6 of 6 cases. All these tests were in Al or Cu, but for one of the self-consistent mesh in Mo. Halving the smearing moves a binding energy by 0.005 eV on average (5% of a weak one), and by up to 0.025. No second code has repeated these values.", "host's_volume_per_atom_Å³": {"r²SCAN": 15.7, "PBEsol": 15.36, "RPBE": 16.04}, "lone_guests_in_r²SCAN": {"B": {"site": "between the sites", "other_sites_tried_eV_above_it": {"off-centre in a vacancy of Mo": 0.4}, "neighbours_Å": "2 Mo at 1.99, 4 Mo at 2.21", "Bader_charge": -1.0, "relaxation_volume_Å³": 10.0, "principal_elastic_dipoles_eV": [11.3, 11.3, 28.1]}, "F": {"site": "off-centre in a vacancy of Mo", "other_sites_tried_eV_above_it": {"between the sites": 0.39}, "neighbours_Å": "1 Mo at 2.18, 4 Mo at 2.34", "off_its_site_Å": 1.05, "Bader_charge": -0.79, "relaxation_volume_Å³": -1.5, "principal_elastic_dipoles_eV": [-3.2, -2.1, -2.1]}}, "pairs": [{"distance_Å": 1.47, "binding_energy_eV": {"r²SCAN": 1.747, "PBEsol": 1.973, "RPBE": 1.622}, "of_which_the_corrections_eV": {"for_images": -0.038, "to_the_densest_mesh": -0.058}, "r²SCAN": {"shared_neighbours": 0, "change_in_relaxation_volume_Å³": -7.2, "host's_largest_move_Å": 0.1, "B": {"neighbours_Å": "5 Mo at 2.33", "Bader_charge": -0.11}, "F": {"neighbours_Å": "4 Mo at 2.48, 1 Mo at 2.66", "off_its_site_Å": 0.59, "Bader_charge": -0.95}}}, {"distance_Å": 2.26, "binding_energy_eV": {"r²SCAN": 1.971, "PBEsol": 2.013, "RPBE": 1.709}, "of_which_the_corrections_eV": {"for_images": -0.035, "to_the_densest_mesh": -0.003}, "r²SCAN": {"shared_neighbours": 0, "change_in_relaxation_volume_Å³": -6.0, "host's_largest_move_Å": 0.18, "B": {"neighbours_Å": "4 Mo at 2.24, 1 Mo at 2.27", "Bader_charge": -0.73}, "F": {"neighbours_Å": "1 Mo at 2.10, 4 Mo at 2.34", "off_its_site_Å": 1.2, "Bader_charge": -0.81}}}, {"distance_Å": 3.09, "binding_energy_eV": {"r²SCAN": 0.202, "PBEsol": 0.168, "RPBE": 0.168}, "of_which_the_corrections_eV": {"for_images": -0.006, "to_the_densest_mesh": 0.001}, "r²SCAN": {"shared_neighbours": 2, "change_in_relaxation_volume_Å³": 0.3, "host's_largest_move_Å": 0.44, "B": {"neighbours_Å": "1 Mo at 1.98, 1 Mo at 2.00, 2 Mo at 2.21, 2 Mo at 2.23", "Bader_charge": -1.01}, "F": {"neighbours_Å": "1 Mo at 2.19, 2 Mo at 2.33, 2 Mo at 2.35", "off_its_site_Å": 1.09, "Bader_charge": -0.8}}}], "greatest_binding_energy_of_these_eV": {"r²SCAN": 1.971, "PBEsol": 2.013, "RPBE": 1.709}, "the_methods'_agreement": {"the_closest_form": "attracts in r²SCAN, PBEsol and RPBE", "each_method's_lowest_form": "attracts in r²SCAN, PBEsol and RPBE", "methods_that_prefer_another_form_than_r²SCAN's_by_over_0.02_eV": "none"}, "pairing_constant": {"about": "The number of pairs over the product of the lone guests' numbers, all three counted per host atom, in a dilute solution at equilibrium. It's summed over the listed forms that bind, each by its number of orientations, and has no vibrational or magnetic entropy, so it's good only to an order of magnitude at best. It's less sure where a lone guest rattles on its site, as F does in Cu, whose 24 orientations could as well count as one. The guests may not move fast enough to reach it.", "log10_at_100_°C": {"r²SCAN": 26.1, "PBEsol": 26.8, "RPBE": 22.6}, "log10_at_400_°C": {"r²SCAN": 14.3, "PBEsol": 14.8, "RPBE": 12.4}}, "atoms_near_r²SCAN's_lowest_pair_Å": "B 0.00 0.00 0.00; F 0.00 0.00 -2.26; Mo 0.00 0.00 -4.37; Mo -1.54 1.54 0.51; Mo -1.54 -1.54 0.51; Mo 1.54 -1.54 0.51; Mo 1.54 1.54 0.51; Mo 0.00 0.00 2.27; Mo 1.63 1.63 -2.63; Mo -1.63 -1.63 -2.63; Mo -1.63 1.63 -2.63; Mo 1.63 -1.63 -2.63; Mo 0.00 3.16 -1.06; Mo 3.16 0.00 -1.06; Mo -3.16 0.00 -1.06; Mo 0.00 -3.16 -1.06", "doubts": ["Some of these results are doubtful; see the notes after them."], "notes_on_the_results": {"doubts": ["Alone, F is in effect an interstitial bound to a vacancy, so part of a binding may be to the vacancy.", "r²SCAN's binding energy is still +0.20 eV in the farthest form, so further shells, and the guests' periodic images, may matter too."]}, "run_times": ["a reference's energy against its size, by r²SCAN in VASP (1 atoms): 62 s on 32 vCPUs (AMD EPYC).", "a reference's energy against its size, by PBEsol in VASP (1 atoms): 46 s on 32 vCPUs (AMD EPYC).", "a reference's energy against its size, by RPBE in VASP (1 atoms): 48 s on 32 vCPUs (AMD EPYC).", "a relaxation by r²SCAN at the quick settings, in VASP, 13 runs (108 to 109 atoms): 2,053 to 24,653 s each on 32 vCPUs (AMD EPYC, Intel Xeon).", "the strained host, for its stiffness, by r²SCAN in VASP, 6 runs (1 atoms): 311 to 1,766 s each on 32 vCPUs (AMD EPYC).", "tests of the perfect cell for a distortion and a moment, by r²SCAN in VASP (108 atoms): 12,443 s on 32 vCPUs (AMD EPYC).", "a single point by r²SCAN at the final settings, and on a denser mesh with its density held, in VASP, 9 runs (108 to 109 atoms): 3,736 to 9,448 s each on 32 vCPUs (AMD EPYC, Intel Xeon).", "a search with the learned potential PET-MAD, 9 runs: 39 to 397 s each on 8 vCPUs (AMD EPYC).", "a single point by PBEsol at the final settings, in VASP, 6 runs (108 to 109 atoms): 833 to 2,041 s each on 32 vCPUs (AMD EPYC, Intel Xeon).", "a single point by RPBE at the final settings, in VASP, 6 runs (108 to 109 atoms): 1,161 to 2,382 s each on 32 vCPUs (AMD EPYC, Intel Xeon)."]}